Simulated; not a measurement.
{"formula": "RbLiPaSe3", "space_group": "Cmcm", "property": "band gap", "method": {"name": "HSE06, without phonons or spin–orbit coupling", "program": "dft", "known_error": "We have no test on such magnets, and in our tests on four magnetic dioxides of actinides HSE06 missed the measured gap by 0.3 eV on average."}, "notes": ["Whether the gap is direct is judged in the zone of the magnetic cell, which is twice as large as the crystal's primitive cell and folds its bands.", "Spin–orbit coupling, which is left out, splits a partly filled f shell, and may change this gap markedly.", "The remaining notes are on the crystal's structure and ground state.", "Few compounds of Pa have been made, so a missing competing phase is likelier than usual.", "A partly filled 5f shell has several states in r²SCAN, and a calculation can end in one that is up to 0.1 eV per atom above the lowest, with another gap and another ranking of the magnetic orders.", "r²SCAN puts the filled 5f levels of protactinium too high and the empty ones too low, so the real gap may be much wider than r²SCAN's.", "r²SCAN+rVV10 can choose the wrong magnetic order, or give one to a crystal that really has none."], "caution": "The crystal's structure or ground state is in some doubt; see the notes after the results.", "structure": {"cell": {"a": 4.272, "b": 14.549, "c": 11.038}, "sites": [["Rb", "4c", 0, 0.259, 0.25], ["Li", "4c", 0, 0.5389, 0.25], ["Pa", "4a", 0, 0, 0], ["Se", "4c", 0, 0.9448, 0.25], ["Se", "8f", 0, 0.374, 0.5525]], "relaxed_in": "r²SCAN+rVV10", "starting_structure": "a calculated one from the Open Quantum Materials Database"}, "values": {"band_gap_eV": 2.41, "gap_type": "indirect, but nearly direct", "least_direct_gap_eV": 2.42, "band_gap_with_spin_orbit_eV": null}, "ground_state": {"method": "r²SCAN+rVV10", "program": "dft", "energy_above_hull_meV_per_atom": 0, "band_gap_eV": 0.87, "band_gap_with_spin_orbit_eV": 0.72, "magnetic_order": "antiferromagnetic"}, "notes_on_the_results": {"notes": ["HSE06 with spin–orbit coupling isn't set up here for magnets. The change that the coupling makes in r²SCAN+rVV10 would leave a gap of 2.26 eV, but what it does to this partly filled shell there needn't hold in HSE06.", "The remaining notes are on the crystal's structure and ground state.", "The ground state's moments on protactinium are the spins alone, without the orbital moments that spin–orbit coupling brings. The real moments on protactinium, and their order, may be quite different, or they may vanish.", "The ground state's band edges weren't searched for again with spin–orbit coupling, so its gap with that may be too wide."]}, "run_times": {"this_property": ["HSE06 single point with band energies, 2 runs (24 atoms, 12 k-points, bands at 7 k-points, spin-polarised): 10 to 14 min each on 32 vCPUs (Intel Xeon).", "PBEsol+U single point, with its SCF unconverged (24 atoms, 4 k-points, spin-polarised): 2.2 min on 4 vCPUs (Intel Xeon).", "PBEsol+U single point, 2 runs (24 atoms, 4 k-points, spin-polarised): 28 s to 8.3 min each on 4 vCPUs (Intel Xeon).", "PBEsol+U search for the lowest filling of the orbitals (24 atoms, 4 k-points, spin-polarised, light settings): 6.9 min on 4 vCPUs (Intel Xeon).", "Together these used 14 vCPU-hours."]}}